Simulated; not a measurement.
{"formula": "YMg4Zn2", "space_group": "Cmmm", "property": "Bader charges", "method": {"name": "r²SCAN, with Bader's analysis of the density", "program": "our DFT code", "known_error": "In our tests on over 100 crystals, our DFT code's and VASP's mean charges of an element differed by 0.01 e in the median, and by about 0.3 e at most, in perchlorates, where our DFT code's match a calculation with all the electrons."}, "notes": ["A Bader charge is not an oxidation state: in a salt it's usually smaller, and in an alloy it also counts how the atoms share the space.", "Our own script averages the atoms' charges, and gives any maximum of the density on a bond between two like atoms of a non-metal or metalloid to those atoms.", "Electrons between the atoms, as in an electride, count as an atom's unless the density has a maximum there."], "caution": "Some of these results are doubtful; see the notes after them.", "structure": {"cell": {"a": 4.647, "b": 17.327, "c": 3.682}, "sites": [["Y", "2a", 0, 0, 0], ["Mg", "4i", 0, 0.3132, 0], ["Mg", "4j", 0, 0.1646, 0.5], ["Zn", "4j", 0, 0.4303, 0.5]], "relaxed_in": "r²SCAN", "starting_structure": "a calculated one from the Alexandria database"}, "values": {"mean_charges_e": {"Y": 1.55, "Mg": null, "Zn": -2.31}, "mean_basin_volumes_Å3": {"Y": 18.5, "Mg": 13.2, "Zn": 36.4}, "electrons_outside_the_atoms_per_formula_unit": null}, "ground_state": {"method": "r²SCAN", "program": "our DFT code", "energy_above_hull_meV_per_atom": 30, "magnetic_order": "none"}, "notes_on_the_results": {"notes": ["The density has maxima away from the nuclei, whose 0.41 electrons per formula unit belong to no atom.", "Some are so faint that a small change of the density could remove them. Mg has +0.87 e with them and about +0.77 without, so its charge is not settled.", "The basins leave out 3% of the cell, where the density is under 0.001 electrons per bohr³ or belongs to no atom.", "The remaining notes are on the crystal's structure and ground state.", "The crystal's relaxation moved far from the starting structure."]}, "run_times": {"this_property": ["Our DFT code, r²SCAN single point with Bader charges (7 atoms, 640 k-points): 32 s on 4 vCPUs (AMD EPYC)."]}}